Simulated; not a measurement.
{"formula": "Sc2SiO5", "space_group": "C2/c", "property": "dielectric response", "method": {"name": "r²SCAN perturbation theory, at 0 K", "program": "dft", "known_error": "In our tests against measurements, in r²SCAN, electronic permittivities under 5, in transition metals' compounds, were typically 10% off (4 crystals), and static ones under 20 were 4% off (85, mostly measured at room temperature)."}, "notes": ["The indices and the reflectance, at normal incidence, hold well below the gap and above the vibrations, and the polarisability is by Clausius and Mossotti's relation. A single permittivity is a mean over directions, and the single index and the reflectance follow from the mean electronic permittivity. The principal indices are listed lowest first, and the birefringence is their spread.", "Tensors have x along a and y in the plane of a and b, and a Born tensor is that of the atom at its site's listed position, with a row for each direction of the field. An element's sites are numbered in the structure's order.", "The listed frequencies are harmonic, at Γ and transverse, with each degenerate set given once. Stability away from Γ wasn't calculated.", "The remaining notes are on the crystal's structure and ground state.", "The gap in r²SCAN is typically 20 to 30% too narrow, by our tests."], "structure": {"cell": {"a": 13.664, "b": 6.426, "c": 9.966, "beta": 121.01}, "sites": [["Sc", "8f", 0.0452, 0.2455, 0.4872], ["Sc", "8f", 0.1409, 0.1172, 0.8445], ["Si", "8f", 0.1812, 0.4024, 0.309], ["O", "8f", 0.0137, 0.0956, 0.8927], ["O", "8f", 0.0814, 0.4718, 0.1346], ["O", "8f", 0.1294, 0.2046, 0.3549], ["O", "8f", 0.2021, 0.156, 0.6878], ["O", "8f", 0.2025, 0.4164, 0.934]], "relaxed_in": "r²SCAN", "starting_structure": "a calculated one from the Materials Project"}, "values": {"static_permittivity": 13.3, "electronic_permittivity": 3.62, "ionic_permittivity": 9.71, "refractive_index": 1.9, "principal_refractive_indices": [1.892, 1.894, 1.922], "birefringence": 0.03, "reflectance_below_the_gap": 0.097, "electronic_polarisability_Å3_per_formula_unit": 10.4, "static_permittivity_tensor": [[10.8, 0, 0.9], [0, 14.0, 0], [0.9, 0, 15.2]], "electronic_permittivity_tensor": [[3.65, 0, -0.06], [0, 3.59, 0], [-0.06, 0, 3.63]], "born_charges_e": [{"site": "Sc1", "mean": 3.73, "tensor": [[3.57, -0.07, -0.3], [-0.17, 3.82, -0.13], [-0.27, -0.22, 3.79]]}, {"site": "Sc2", "mean": 3.76, "tensor": [[3.92, 0.6, 0.01], [0.44, 3.63, 0.11], [0.06, 0.08, 3.71]]}, {"site": "Si", "mean": 3.48, "tensor": [[3.7, 0.16, 0.16], [0.11, 3.35, 0.09], [0.07, -0.13, 3.39]]}, {"site": "O1", "mean": -2.39, "tensor": [[-2.94, 0.29, 0.53], [0.33, -1.92, 0], [0.48, 0.02, -2.3]]}, {"site": "O2", "mean": -2.1, "tensor": [[-1.5, -0.3, -0.47], [-0.35, -2.31, 0.22], [-0.5, 0.13, -2.49]]}, {"site": "O3", "mean": -2.2, "tensor": [[-2.18, -0.39, 0.42], [-0.39, -2.67, 0.13], [0.43, 0.18, -1.75]]}, {"site": "O4", "mean": -2.15, "tensor": [[-3.05, 0.24, 0.02], [0.28, -1.38, 0.2], [0.04, 0.23, -2.03]]}, {"site": "O5", "mean": -2.12, "tensor": [[-1.52, -0.29, -0.38], [-0.25, -2.52, 0.23], [-0.29, 0.19, -2.33]]}], "infrared_active_frequencies_cm-1": [116, 127, 144, 145, 161, 179, 186, 191, 210, 225, 231, 235, 270, 272, 296, 302, 309, 337, 347, 360, 360, 372, 380, 395, 401, 415, 431, 473, 493, 526, 539, 546, 559, 570, 606, 615, 673, 878, 885, 910, 917, 919, 927, 955, 960], "permittivity_that_each_adds": [0.03, 0.63, 0.25, 0.11, 0.82, 0.04, 0.73, 0.22, 0.44, 0.25, 0.55, 0.17, 0.14, 0.11, 0.05, 0.94, 0.05, 0.18, 0.52, 0.06, 0.26, 0.46, 0.44, 0.46, 0.23, 0.07, 0.0, 0.07, 0.08, 0.1, 0.01, 0.04, 0.03, 0.08, 0.02, 0.48, 0.09, 0.04, 0.02, 0.11, 0.02, 0.05, 0.14, 0.0, 0.15], "other_optical_frequencies_cm-1": [123, 125, 154, 156, 164, 180, 181, 192, 197, 224, 232, 243, 243, 254, 255, 265, 296, 308, 313, 330, 344, 358, 363, 378, 383, 395, 407, 408, 428, 431, 442, 460, 530, 543, 559, 567, 575, 591, 635, 668, 907, 910, 928, 930, 954, 985, 992, 1015], "highest_polar_longitudinal_frequency_cm-1": 1051}, "measured": ["Measured: refractive index 1.82 (monoclinic C2/c, single crystal, least principal value).", "Measured: refractive index 1.84 (monoclinic C2/c, single crystal, middle principal value)."], "ground_state": {"method": "r²SCAN", "program": "dft", "energy_above_hull_meV_per_atom": 15, "magnetic_order": "none"}, "notes_on_the_results": {"notes": ["Of the 9.71 that the ions add to the mean permittivity, 0.94 comes from the vibration at 302 cm⁻¹ (kinetic energy 64% O and 31% Sc) and 0.82 from that at 161 cm⁻¹ (72% Sc and 24% O). The lowest vibration that adds 0.1 or more is at 127 cm⁻¹ (79% Sc and 18% O), and adds 0.63. The polar vibrations' mean frequency, weighted by what each adds and taken over inverse squares, is 230 cm⁻¹.", "The lowest optical vibration's kinetic energy is 53% O and 41% Sc, and the highest one's 62% O and 38% Si.", "The structure's symmetry forbids piezoelectricity."]}, "run_times": {"this_property": ["r²SCAN DFPT Γ-point phonons, permittivity and Born charges with their ground state (32 atoms, 30 k-points, further k-points of its own for the field's response): 87 s on 16 vCPUs (AMD EPYC)."]}}